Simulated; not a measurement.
{"formula": "UICl3", "space_group": "C2/m", "property": "magnetic ground state among collinear orders", "method": {"name": "r²SCAN+rVV10", "program": "dft", "known_error": "On compounds of Ce, Yb and the actinides in our tests, it told rightly whether a magnet has a net moment or is an antiferromagnet in 29 of 41, and gave moments to 30 of 43 that have no magnetic order. Its competing phases and elements may have used any of our builds. Put on one zero, their energies agreed within 0.13 meV per atom in nine of ten, but about one magnetic run in fifty ended in another state."}, "notes": ["The moments are spins alone, and a site's is that within a sphere whose radius is about 0.4 of its atom's shortest bond.", "A label such as Cl1 counts that element's sites, in the structure's order.", "A partly filled 5f shell has several states in r²SCAN, and a calculation can end in one that is up to 0.1 eV per atom above the lowest, with another gap and another ranking of the magnetic orders. In our tests against measurement, r²SCAN bound uranium's fluorides and chlorides too strongly, by 0.06 to 0.24 eV per atom, and most at its highest valences.", "The moments on uranium are the spins alone, without the orbital moment, which opposes the spin and is usually as large or larger. The real moments on uranium, and their order, may be quite different, or they may vanish.", "r²SCAN puts the filled 5f levels of uranium too high and the empty ones too low, so the real gap may be much wider than r²SCAN's, as it was by 1.5 to 2 eV in our tests of three dioxides.", "The ground state leaves out spin–orbit coupling, which may narrow its gap."], "caution": "Some of these results are doubtful; see the notes after them.", "structure": {"cell": {"a": 10.691, "b": 8.349, "c": 7.367, "beta": 94}, "sites": [["U", "4i", 0.1949, 0, 0.4403], ["I", "4i", 0.3299, 0, 0.1144], ["Cl", "4i", 0.056, 0, 0.7249], ["Cl", "8j", 0.1348, 0.3088, 0.3622]], "relaxed_in": "r²SCAN+rVV10", "starting_structure": "a calculated one, made by putting other elements into a structure from the Materials Project or the Crystallography Open Database and relaxing it with the learned potential PET-OMat"}, "values": {"magnetic_order": "antiferromagnetic", "kind_of_order_is_decided_in_this_method": false, "net_moment_μB_per_formula_unit": 0.0, "site_moments_μB": {"U": [1.94, -1.94], "I": [0.07, -0.07], "Cl1": [0.03, -0.03]}, "list_of_orders": [{"order": "the ground state's order (spins opposed in none of the U–U pairs at 4.32 Å, none at 4.41 Å and all at 7.37 Å)", "energy_meV_per_magnetic_atom": -0.5}, {"order": "parallel spins", "energy_meV_per_magnetic_atom": 0}, {"order": "spins opposed in none of the U–U pairs at 4.32 Å, half at 4.41 Å and none at 7.37 Å", "energy_meV_per_magnetic_atom": 0.2}, {"order": "spins opposed in none of the U–U pairs at 4.32 Å, half at 4.41 Å and all at 7.37 Å", "energy_meV_per_magnetic_atom": 0.6}, {"order": "spins opposed in all of the U–U pairs at 4.32 Å, none at 4.41 Å and none at 7.37 Å", "energy_meV_per_magnetic_atom": 3.5}]}, "ground_state": {"method": "r²SCAN+rVV10", "program": "dft", "energy_above_hull_meV_per_atom": null}, "notes_on_the_results": {"notes": ["By their coarse meshes of k-points, the list's energies can be several meV off.", "The crystal's relaxation moved far from the starting structure.", "The magnetic order is undecided, since the lowest states are too close to rank with confidence. One of them has a net moment of 2.0 μB per formula unit, and the values are for another. Spins are parallel out to 6.78 Å, and opposed in all of the U–U pairs at 7.37 Å and in all at 7.46 Å.", "This is the lowest state found from 13 collinear starts. The list's distances and energies, per U, are from rougher runs with fewer k-points, on the structure relaxed from parallel spins. With the full k-points, and relaxed only where that promised a gain, this state lies 0.5 meV per U below parallel spins. Relaxing this order promised next to no gain, so its structure is the one to which the parallel start relaxed. The gap depends on the order: in r²SCAN+rVV10 and on the same k-points, another state, with a net moment of 2.0 μB per formula unit, has a gap that is 0.05 eV narrower. In the rougher runs, an opposed order at +1.2 meV per U has a gap in r²SCAN+rVV10 that is 0.15 eV wider than parallel spins'. The list leaves out further states, from +1.0 up.", "The f electrons can settle in several states here, and a plain start needn't reach the lowest. So after a first relaxation and search of the magnetic orders, the DFT code searched for it, on coarse settings and with no symmetry imposed. The r²SCAN+rVV10 structure and order were then found again, starting from that search's orbitals. A lower state may still exist, as in a larger cell. The starts and orders that this record tells of are the second search's. Each search of the orbitals was also tried with a negligible U, of 10⁻⁶ eV, which can change where it ends. The crystal isn't compared with competing phases, since their orbitals weren't searched in that way. The ground state wasn't run with spin–orbit coupling, since such a run can't be started from chosen orbitals here."]}}